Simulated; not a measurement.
{"material": "P6₃/mmc V₂GaC(0001) on Fm-3m Au(111)", "family": "joints between two conductors", "design": {"substrate": "Au", "film": "V2GaC", "fit": 1}, "method": "One abrupt interface between two stoichiometric slabs in vacuum, at 0 K, with the film strained to the substrate. Indices are on the axes of each space group's standard setting. Each crystal was relaxed beforehand in r²SCAN+rVV10 in VASP. The learned potential PET-MAD ranked its faces and endings, and with D3 chose the arrangement, and but for magnetic metals and some other magnets set the film's thinning and inner displacements and each slab's far face, which DFT holds as they are. r²SCAN+rVV10 in our DFT code (PAW, 480 eV, dipole correction) relaxed up to 6 Å on each side of the interface, and the same atoms of each slab alone, for up to three pairs of endings. The values are those of the pair with the highest work of separation less the cost of its two cuts, which is the potential's less what the bare slabs gain in DFT.", "check_against_measurements": {"summary": "The works were compared with published values for 30 pairs. The 6 pairs of solid elements, whose values rest on estimated surface energies, were 0.27 J/m² off (root mean square), but the 24 of a metal on a carbide, nitride or boride, mostly measured as liquid drops and then raised by 28% (the median by which the solid metals' calculated surface energies exceed their liquids' measured surface tensions), were 1.3 J/m² too high on average, and their differences hardly beat predicting none (1.15 against 1.26 J/m²). The work functions of 41 faces, nearly all of elements, were 0.31 eV off, and 0.11 eV too low on average. Works between other compounds, and the distance, are unchecked. About a fifth of the library was added after this comparison: most of its magnets, ordered alloys and semimetals, every crystal of over 24 atoms, and those with Pr, Nd or a noble gas.", "properties": {"work of separation": {"bar": "missed, with an error in a change of 1.18 J/m², against a bar of 0.45 and 1.44 for predicting no change", "least_change_taken_as_resolved": "1.45 J/m²"}, "contact potential": {"bar": "missed, with an error in a change of 0.41 eV, against a bar of 0.30 and 0.82 for predicting no change", "least_change_taken_as_resolved": "0.45 eV"}}}, "warnings": ["Nothing tests how far the two crystals would react in time, or whether this interface could be grown. Other faces, endings or oxygen contents can give very different values."], "substrate": {"formula": "Au", "space_group": "Fm-3m", "lattice_lengths_A": [4.112, 4.112, 4.112], "face": "(111)", "cells_in_the_ending": 1, "outer_planes_before_relaxing": "Au, Au at 2.4 Å", "bare_work_function_eV": 5.27}, "film": {"formula": "V2GaC", "space_group": "P6_3/mmc", "lattice_lengths_A": [2.912, 2.912, 12.758], "face": "(0001)", "cells_in_the_ending": 1, "outer_planes_before_relaxing": "V, C at 1.1 Å, V at 2.2 Å", "on_the_relaxed_bare_face": "each element's outermost atom lies at a depth of 0.0 Å for V, 1.0 Å for C and 4.3 Å for Ga", "note": "The lattice lengths are the unstrained crystal's, and the bare levels the strained film's.", "bare_work_function_eV": 4.87}, "fit": "1 cell of V₂GaC(0001) on 1 of Au(111), with [1-210] along [10-1], in 7.3 Å² and 13 atoms; the film is strained by −0.2% and −0.2% in the plane and +0.1% along its normal", "values": {"work_of_separation_J_per_m2": 4.44, "shortest_distance_across_A": 2.75, "contact_potential_eV": -0.39}, "standard_errors": {}, "definitions": {"work_of_separation_J_per_m2": "The energy to part the interface into two relaxed slabs, with the film still strained.", "shortest_distance_across_A": "The shortest distance between an atom of the substrate and one of the film.", "contact_potential_eV": "The film's work function less the substrate's, on the bare faces that join."}, "search": ["the learned potential PET-MAD, with D3's dispersion, relaxed 32 placings of 2 pairs of endings, and has a work of separation of 4.85 J/m² for this one", "V₂GaC ends, before relaxing and in one cell of its face, in V, C at 1.1 Å, V at 2.2 Å"], "other_endings": [], "bonding": "shortest distance across 2.75 Å (V–Au, the film's atom first); contacts within 1.17 times their covalent radii and 0.7 Å of both atoms' shortest: V–Au 41.0 per nm² at 2.75–2.76 Å", "structure": {"cell_A": [[2.907, 0.0, 0.0], [-1.454, 2.518, 0.0], [0.0, 0.0, 35.84]], "symbols": "Au Au Au Au Au Ga V C V Ga V C V", "substrate_atoms": 5, "positions_from_the_learned_potential_A": [[0.0, 1.68, 6.71], [1.45, 2.51, 9.14], [1.45, 0.84, 11.51], [-0.0, 1.69, 13.9], [2.9, 0.01, 16.3], [2.89, 0.02, 29.13], [1.44, 0.86, 27.04], [-0.01, 1.69, 25.94], [2.89, 0.02, 24.83], [1.44, 0.86, 22.74], [-0.01, 0.02, 20.64], [-0.01, 1.7, 19.54], [1.44, 0.86, 18.45]], "relaxed_positions_A": [[0.0, 1.68, 6.71], [1.45, 2.51, 9.14], [1.45, 0.84, 11.51], [0.01, 1.68, 13.87], [2.92, -0.0, 16.26], [2.91, 0.01, 29.09], [1.46, 0.85, 27.0], [0.0, 1.68, 25.9], [2.91, 0.01, 24.79], [1.46, 0.85, 22.71], [0.01, 0.0, 20.61], [0.01, 1.68, 19.51], [1.46, 0.85, 18.44]], "largest_force_eV_per_A": 0.014}, "run_times": ["structure search with the learned potential PET-MAD and D3 (13 atoms): 67 s on 16 vCPUs (AMD EPYC).", "r²SCAN+rVV10 relaxation of a slab in our DFT code, 3 runs (5 to 13 atoms): 20 to 34 s each on 16 vCPUs (AMD EPYC).", "r²SCAN+rVV10 single point of a slab in our DFT code, 3 runs (5 to 13 atoms): 11 to 26 s each on 16 vCPUs (AMD EPYC)."]}